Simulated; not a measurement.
{"material": "amorphous Zr₅₆Nb₂₆Hf₁₈ oxide", "family": "optical oxide films and glasses", "design": {"base": "Zr", "second": "Hf", "second_percent": 18, "third": "Nb", "third_percent": 26, "fourth": null, "fourth_percent": 0}, "nominal_atomic_percent": {"Hf": 5.75, "Nb": 8.31, "O": 68.05, "Zr": 17.89}, "method": "One cell of this glass, which learned potentials quenched from the melt and DFT then relaxed. One cell's values scatter about the glass's. Springs kept the hot anions from pairing. So fast a quench leaves more disorder than a real glass has, and the composition may really crystallise or unmix. VASP then calculated the cells in r²SCAN+rVV10 at one k-point, without spin. A cell counts as relaxed if no force is over 0.15 eV/Å. A learned potential proposes how the ions follow a strain or a field, and directions in which it slides are pinned. That can leave one cell's modulus a fifth too high. The moduli are Voigt's averages, an upper bound. Neighbours are counted within 1.32 times the cation's usual distance to its three nearest anions, and their means are over the cations. The mean bond length averages each kind of bond's median. The formation energy is from the elements' crystals and molecules, whose runs had their own cutoff and k-meshes, with no correction. The electrons' responses are plain r²SCAN's. The spectrum is of independent electrons on a finer mesh, with the empty bands raised by HSE06's shift. Tauc's line is fitted where α is 30,000 to 200,000 per cm, and no gap is given where it ends well below the cells' lowest transitions. The index is at 633 nm, from ε∞ in a finite field, with that spectrum's dispersion.", "check_against_measurements": {"summary": "Against measurements on dense films and bulk glasses of oxides and oxynitrides, this method's mean error, and its root-mean-square error in a change, were: density 1% low and 5% (45 cases); Young's modulus 18% low and 21% (29 cases); index 1% high and 3% (34 cases); dielectric constant κ 3% low and 37% (76 cases); Tauc gap 13% low and 23% (31 cases, and 1 with no value). Over amorphous materials of all sorts, they were 1% high and 2% for 50 bond lengths, and 1% high and 13% for 53 coordination numbers. No formation energy or thermal conductivity was compared.", "properties": {"density": {"bar": "met", "least_change_taken_as_resolved": "12%"}, "Young's modulus": {"bar": "missed, with an error in a change of 21% (23% among films), against a bar of 11% and 64% for predicting no change", "least_change_taken_as_resolved": "26%"}, "refractive index": {"bar": "missed, with an error in a change of 4.1% among films, against a bar of 3.5% and 19% for predicting no change", "least_change_taken_as_resolved": "7%"}, "dielectric constant κ": {"bar": "missed, with an error in a change of 37% (45% among films), against a bar of 15% and 90% for predicting no change", "least_change_taken_as_resolved": "57%"}, "Tauc gap": {"bar": "missed, with an error in a change of 23%, against a bar of 9% and 39% for predicting no change", "least_change_taken_as_resolved": "26%"}, "mean bond length": {"bar": "missed, with an error in a change of 2.7% among films, against a bar of 2% and 22% for predicting no change", "least_change_taken_as_resolved": "4%"}, "mean coordination number": {"bar": "missed, with an error in a change of 13% (15% among films), against a bar of 10% and 69% for predicting no change", "least_change_taken_as_resolved": "17%"}}}, "known_limit": "In the comparison with measurements, five of nine films with much La or Zr had a calculated κ of 1.6 to 1.8 times the measured one, though two of LaLuO₃ had a third too little. So a rise in κ that comes from adding either may not be real.", "atoms_in_the_cell": {"Hf": 6, "Nb": 8, "O": 68, "Zr": 18}, "density_g_per_cm3": 6.023, "youngs_modulus_gpa": 126.208, "mean_coordination": 6.312, "mean_bond_length_angstrom": 2.093, "formation_energy_ev_per_atom": -3.46, "static_dielectric_constant": 22.215, "refractive_index": 2.208, "tauc_gap_ev": 4.386, "bulk_modulus_gpa": 106.827, "shear_modulus_gpa": 48.426, "electronic_dielectric_constant": 4.682, "hse06_gap_between_levels_at_gamma_ev": 4.427, "failures": [], "structure_from_the_learned_potential": {"cubic_cell_side_angstrom": 10.789, "positions_angstrom": {"Hf": [[8.981, 4.713, 0.186], [2.363, 8.477, 2.498], [10.537, 0.462, 0.364], [7.573, 2.56, 5.466], [2.221, 10.609, 5.115], [10.245, 2.876, 8.385]], "Nb": [[10.338, 3.405, 3.302], [9.352, 0.106, 3.784], [7.004, 2.225, 10.147], [1.075, 6.067, 9.133], [0.06, 10.653, 7.558], [3.773, 4.207, 9.159], [10.779, 8.349, 5.399], [5.382, 8.59, 5.095]], "O": [[9.119, 4.58, 4.146], [9.52, 9.046, 6.835], [8.17, 0.395, 5.378], [7.411, 7.922, 2.233], [0.916, 1.488, 7.374], [3.653, 9.177, 5.782], [9.275, 9.503, 0.535], [1.277, 8.923, 4.132], [1.121, 6.359, 0.306], [6.137, 8.316, 10.539], [3.235, 2.874, 7.945], [5.702, 9.811, 3.733], [1.81, 6.904, 5.549], [8.36, 3.289, 9.387], [1.758, 1.719, 4.354], [1.983, 6.472, 2.723], [6.797, 7.222, 4.994], [3.724, 10.589, 8.904], [8.386, 6.603, 10.243], [6.378, 1.439, 6.772], [4.495, 6.809, 6.031], [6.948, 4.513, 0.239], [9.288, 0.879, 7.953], [6.538, 0.53, 9.135], [5.296, 2.728, 9.241], [0.564, 10.246, 9.36], [10.534, 7.612, 9.525], [6.811, 5.231, 3.028], [3.448, 4.277, 5.499], [8.462, 5.98, 6.782], [6.845, 7.098, 8.24], [3.578, 8.818, 0.914], [3.831, 4.732, 2.804], [2.944, 10.446, 3.196], [10.728, 0.777, 2.403], [8.399, 1.018, 10.782], [0.808, 4.184, 4.674], [4.104, 4.142, 0.296], [9.435, 3.442, 1.656], [1.333, 3.408, 2.082], [6.528, 2.499, 3.753], [0.795, 4.046, 7.294], [2.302, 7.951, 9.076], [0.945, 8.958, 1.162], [5.202, 6.353, 1.065], [5.202, 5.345, 8.637], [9.985, 6.783, 4.767], [2.743, 5.757, 8.099], [10.29, 4.841, 9.39], [9.156, 3.349, 6.647], [1.914, 0.57, 0.567], [6.481, 4.08, 6.131], [10.745, 2.103, 10.128], [6.355, 2.284, 1.11], [0.08, 6.656, 7.371], [6.123, 9.375, 6.61], [9.496, 6.118, 1.765], [1.4, 9.235, 6.829], [9.477, 9.009, 3.976], [4.186, 2.019, 2.362], [3.415, 1.107, 6.197], [4.212, 7.681, 3.464], [5.902, 10.346, 1.152], [8.115, 9.262, 8.8], [7.956, 0.321, 2.687], [9.499, 2.096, 4.298], [0.106, 10.657, 5.436], [2.003, 4.44, 9.991]], "Zr": [[2.373, 4.938, 1.296], [8.911, 7.407, 8.228], [8.199, 6.556, 3.439], [7.596, 10.566, 7.252], [6.309, 6.363, 10.124], [2.83, 7.68, 7.079], [5.881, 0.887, 2.702], [2.138, 2.962, 6.023], [10.205, 7.712, 0.687], [5.51, 8.296, 1.762], [3.232, 5.899, 4.386], [2.53, 9.689, 10.172], [5.604, 4.143, 1.965], [10.213, 5.058, 6.048], [6.369, 5.902, 6.679], [2.308, 1.473, 2.345], [7.418, 9.928, 10.586], [4.614, 1.261, 7.872]]}}, "structure_relaxed_by_dft": {"cubic_cell_side_angstrom": 10.78, "positions_angstrom": {"Hf": [[8.97, 4.71, 0.187], [2.362, 8.468, 2.5], [10.514, 0.479, 0.359], [7.575, 2.559, 5.464], [2.223, 10.608, 5.108], [10.24, 2.89, 8.371]], "Nb": [[10.352, 3.358, 3.298], [9.334, 0.108, 3.782], [6.996, 2.246, 10.137], [1.069, 6.056, 9.112], [0.057, 10.66, 7.546], [3.761, 4.194, 9.144], [0.011, 8.326, 5.42], [5.379, 8.577, 5.092]], "O": [[9.123, 4.549, 4.144], [9.501, 9.039, 6.824], [8.147, 0.376, 5.363], [7.416, 7.906, 2.229], [0.911, 1.51, 7.363], [3.647, 9.176, 5.775], [9.272, 9.513, 0.536], [1.295, 8.908, 4.149], [1.106, 6.351, 0.301], [6.144, 8.31, 10.533], [3.217, 2.851, 7.945], [5.703, 9.798, 3.727], [1.813, 6.906, 5.549], [8.368, 3.289, 9.378], [1.74, 1.723, 4.344], [1.981, 6.467, 2.721], [6.785, 7.208, 4.985], [3.709, 10.555, 8.882], [8.381, 6.592, 10.256], [6.389, 1.45, 6.779], [4.493, 6.806, 6.023], [6.943, 4.48, 0.218], [9.274, 0.887, 7.938], [6.531, 0.531, 9.133], [5.273, 2.712, 9.24], [0.558, 10.256, 9.354], [10.524, 7.615, 9.513], [6.82, 5.211, 2.997], [3.463, 4.27, 5.513], [8.457, 5.978, 6.776], [6.84, 7.106, 8.244], [3.575, 8.805, 0.915], [3.829, 4.728, 2.809], [2.943, 10.443, 3.19], [10.708, 0.835, 2.402], [8.397, 1.032, 10.759], [0.82, 4.181, 4.669], [4.099, 4.14, 0.291], [9.449, 3.444, 1.663], [1.353, 3.41, 2.082], [6.528, 2.479, 3.758], [0.8, 4.084, 7.302], [2.293, 7.934, 9.075], [0.943, 8.944, 1.168], [5.181, 6.348, 1.06], [5.207, 5.322, 8.627], [9.989, 6.773, 4.753], [2.749, 5.757, 8.093], [10.264, 4.855, 9.37], [9.158, 3.351, 6.641], [1.903, 0.565, 0.568], [6.487, 4.078, 6.116], [10.738, 2.118, 10.118], [6.355, 2.27, 1.114], [0.089, 6.687, 7.34], [6.101, 9.368, 6.617], [9.495, 6.106, 1.771], [1.396, 9.233, 6.841], [9.495, 9.006, 3.976], [4.19, 2.037, 2.36], [3.41, 1.115, 6.182], [4.204, 7.678, 3.47], [5.88, 10.332, 1.149], [8.122, 9.262, 8.805], [7.951, 0.31, 2.659], [9.49, 2.079, 4.33], [0.109, 10.643, 5.44], [1.982, 4.424, 9.966]], "Zr": [[2.372, 4.944, 1.283], [8.902, 7.413, 8.227], [8.199, 6.533, 3.436], [7.587, 10.553, 7.253], [6.297, 6.355, 10.12], [2.836, 7.69, 7.082], [5.873, 0.875, 2.704], [2.132, 2.97, 6.023], [10.18, 7.707, 0.687], [5.505, 8.285, 1.76], [3.226, 5.882, 4.385], [2.515, 9.675, 10.173], [5.587, 4.109, 1.967], [10.204, 5.062, 6.028], [6.361, 5.893, 6.688], [2.31, 1.472, 2.34], [7.406, 9.937, 10.581], [4.611, 1.246, 7.862]]}}, "run_times": ["melt and quench on the learned potential PET-MAD-S 1.6 (with VASP's single points, to correct its pressure), 6 runs (100 to 104 atoms): 5,436 to 6,025 s each on 4 vCPUs (Intel Xeon).", "r²SCAN+rVV10 relaxation in VASP, 6 runs (100 to 104 atoms): 302 to 1,540 s each on 16 vCPUs (AMD EPYC, Intel Xeon).", "r²SCAN response to a field in VASP, 4 runs (100 to 104 atoms): 2,064 to 3,366 s each on 16 vCPUs (AMD EPYC).", "r²SCAN+rVV10 force constants in VASP, 4 runs (100 to 104 atoms): 432 to 932 s each on 16 vCPUs (AMD EPYC, Intel Xeon).", "r²SCAN+rVV10 elastic constants in VASP, 6 runs (100 to 104 atoms): 825 to 1,786 s each on 16 vCPUs (AMD EPYC, Intel Xeon).", "HSE06 levels in VASP, 4 runs (100 to 104 atoms): 222 to 403 s each on 16 vCPUs (AMD EPYC, Intel Xeon).", "r²SCAN optical spectrum in VASP, 4 runs (100 to 104 atoms): 733 to 972 s each on 16 vCPUs (AMD EPYC, Intel Xeon)."]}